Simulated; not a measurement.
{"formula": "CaPtTeO6", "space_group": "P312", "property": "lattice thermal conductivity", "of": {"temperature_K": 600}, "method": {"name": "the phonons' Boltzmann equation with three-phonon, four-phonon and isotope scattering, and wave-like tunnelling between branches, on forces from r²SCAN", "program": "The DFT code, phono3py 4.13 and FourPhonon 1.3, with our own scripts for the force constants", "known_error": "In our test of r²SCAN near 300 K on 44 crystals that are bonded in three dimensions, it lay typically 13% above single crystals' measured values and 50% above polycrystals', and one in ten was off by a factor of 2."}, "notes": ["The crystal is taken as perfectly ordered, and any mixing of its elements on one kind of site, as in a solid solution, would usually lower the conductivity, and greatly if their masses differ widely.", "The conductivity is a mean over directions, for the perfect lattice as it is at 0 K, whether or not that survives to this temperature.", "The force constants were fitted to the forces in 158 randomly displaced supercells, with Born charges found by perturbation theory with r²SCAN.", "The strongest bonds set the cubic forces' share, which says little of a loosely held atom.", "The carriers' medians are weighted by the heat that each mode carries, and that of the free path needn't be the product of the other two. These medians follow whichever modes still carry the heat, so more scattering can raise them.", "The carriers' speed along a direction is only its part that way, and the figures that name no direction are of the mean.", "Branches are counted from the lowest at each wavevector.", "The phonons' mesh has 1,331 wavevectors, and a listed mode's share of the heat is that of all its equivalent wavevectors together. The modes nearest Γ also stand for the longer waves that the mesh misses, so their shares, and those of the lowest frequencies, depend on the mesh.", "Tunnelling between branches is in the conductivity, and is left out of the shares of the heat and of the medians.", "Wavevectors q are in the reciprocal axes of the conventional cell.", "The values leave out spin–orbit coupling.", "The remaining notes are on the crystal's structure and ground state.", "In our tests on compounds of Rh, Ir, Pd, Pt or Au with oxygen or a halogen, the gap in r²SCAN was typically 30 to 50% narrower than HSE06's, which may itself be too wide."], "values": {"conductivity_W_per_m_K": 6.8, "conductivity_by_axis_W_per_m_K": {"a": 8.9, "b": 8.9, "c": 2.7}, "isotopically_pure_conductivity_W_per_m_K": 6.9, "conductivity_in_100_nm_grains_W_per_m_K": 5.2, "conductivity_by_axis_within_one_100_nm_grain_W_per_m_K": {"a": 6.8, "b": 6.8, "c": 2.0}, "frequency_below_which_heat_is_carried_in_100_nm_grains_cm-1": {"50%": 103, "90%": 200}, "percent_of_heat_by_the_lowest_three_branches_in_100_nm_grains": 73, "lattice_thermal_diffusivity_mm2_per_s": 2.4, "isochoric_heat_capacity_MJ_per_m3_K": 2.9, "heat_carriers": {"median_free_path_nm": 20, "median_speed_km_per_s": 2.8, "median_lifetime_ps": 7.0, "percent_of_heat_capacity_that_carries_half_the_heat": 2.2}, "heat_carriers_along_the_best_direction": {"median_speed_km_per_s": 2.3, "median_lifetime_ps": 6.9, "percent_of_heat_capacity_that_carries_half_the_heat": 1.3}, "heat_carriers_along_the_worst_direction": {"median_speed_km_per_s": 1.6, "median_lifetime_ps": 8.1, "percent_of_heat_capacity_that_carries_half_the_heat": 0.64}, "frequency_below_which_heat_is_carried_cm-1": {"50%": 86, "90%": 167}, "percent_of_heat_by_frequency_cm-1": {"0 to 25": 6, "25 to 50": 18, "50 to 75": 16, "75 to 100": 16, "100 to 125": 17, "125 to 150": 10, "150 to 175": 8, "175 to 200": 2, "200 to 225": 2, "225 to 250": 1, "over 250": 4}, "percent_of_heat_by_branch": {"1": 17, "2": 22, "3": 40, "4": 12, "5": 1, "6": 1, "7 to 27": 8}, "modes_that_carry_the_most_heat": [{"branch": 3, "at": "q = (1/11, 0, 0)", "equivalent_wavevectors": 6, "frequency_cm-1": 43, "speed_km_per_s": 6.2, "lifetime_ps": 38, "percent_of_heat": 6.6}, {"branch": 3, "at": "q = (1/11, 0, 1/11)", "equivalent_wavevectors": 12, "frequency_cm-1": 49, "speed_km_per_s": 5.5, "lifetime_ps": 11, "percent_of_heat": 2.6}, {"branch": 1, "at": "q = (1/11, 0, 1/11)", "equivalent_wavevectors": 12, "frequency_cm-1": 25, "speed_km_per_s": 2.7, "lifetime_ps": 42, "percent_of_heat": 2.3}, {"branch": 3, "at": "q = (1/11, 1/11, 0)", "equivalent_wavevectors": 6, "frequency_cm-1": 72, "speed_km_per_s": 5.9, "lifetime_ps": 14, "percent_of_heat": 1.6}, {"branch": 2, "at": "q = (1/11, 0, 1/11)", "equivalent_wavevectors": 12, "frequency_cm-1": 27, "speed_km_per_s": 3.0, "lifetime_ps": 23, "percent_of_heat": 1.6}, {"branch": 2, "at": "q = (1/11, 0, 0)", "equivalent_wavevectors": 6, "frequency_cm-1": 22, "speed_km_per_s": 3.2, "lifetime_ps": 32, "percent_of_heat": 1.5}, {"branch": 3, "at": "q = (2/11, 0, 1/11)", "equivalent_wavevectors": 12, "frequency_cm-1": 85, "speed_km_per_s": 5.6, "lifetime_ps": 8.0, "percent_of_heat": 1.4}, {"branch": 3, "at": "q = (2/11, 0, 0)", "equivalent_wavevectors": 6, "frequency_cm-1": 84, "speed_km_per_s": 5.9, "lifetime_ps": 11, "percent_of_heat": 1.2}], "heat_capacity_weighted_anharmonic_linewidth_percent_of_frequency": 1.6, "cubic_forces_at_classical_thermal_displacements_percent_of_harmonic": 18, "four_phonon_percent_of_heat_carrying_phonons_scattering": 8, "tunnelling_percent_of_conductivity": 4}, "structure": {"cell": {"a": 5.204, "c": 5.017}, "sites": [["Ca", "1a", 0, 0, 0], ["Pt", "1d", "1/3", "2/3", 0.5], ["Te", "1f", "2/3", "1/3", 0.5], ["O", "6l", 0.3677, 0.0099, 0.7133]], "relaxed_in": "r²SCAN", "starting_structure": "a calculated one, made by putting other elements into a structure from the Materials Project or the Crystallography Open Database and relaxing it with the learned potential PET-OMat"}, "ground_state": {"method": "r²SCAN", "program": "dft", "energy_above_hull_meV_per_atom": 0, "magnetic_order": "none"}, "notes_on_the_results": {"notes": ["The conductivity would be 9% higher without four-phonon scattering, and unchanged in the relaxation-time approximation.", "Our own correction for the longest sound waves, which phono3py's mesh samples poorly, gives 7% of the conductivity.", "The grains' walls are taken to scatter every phonon. The conductivity in grains includes 0.28 W/(m K) of tunnelling, which was calculated again with the walls' scattering added to the modes' widths. The values by axis within one grain include tunnelling.", "Tunnelling isn't calculated again for the mean values without four-phonon scattering and with one isotope of each element, but is held at 0.28 W/(m K).", "By the fitted force constants, the lowest optical mode at Γ is 163 cm⁻¹, moving the atoms mostly along c, with 37% of its kinetic energy on Pt, 34% on Te and 19% on Ca; and the lowest mode of the waves that double the cell, at A, is 66 cm⁻¹, moving the atoms mostly perpendicular to c, with 49% of its kinetic energy on Pt, 30% on Te and 21% on O. A mode can be low because its atoms are heavy, so these shares needn't show which atom is held most loosely.", "A separate calculation of its harmonic spectrum, by frozen waves, found no imaginary mode at its own wavevectors."]}, "run_times": {"this_property": ["Drawing of randomly displaced supercells: 1 s on 4 vCPUs (AMD EPYC).", "r²SCAN single point, 148 runs: from 9 s (27 atoms, 2×2×2 k-mesh) to 26 s (45 atoms, 9 k-points) on 4 vCPUs (AMD EPYC), summing to 42 min.", "r²SCAN single point, 14 runs (45 atoms, 12 k-points): 9 to 14 s each on 16 vCPUs (AMD EPYC), summing to 2.6 min.", "r²SCAN DFPT permittivity and Born charges with their ground state (9 atoms, 150 k-points, further k-points of its own for the field's response): 6 s on 16 vCPUs (AMD EPYC).", "phono3py and FourPhonon, phonon Boltzmann transport with three-phonon scattering and randomly sampled four-phonon processes, after a fit of force constants to given forces (9 atoms, 1,331 three-phonon q-points): 5.5 min on 16 vCPUs (AMD EPYC).", "Together these used 4.9 vCPU-hours."]}}